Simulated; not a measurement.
{"formula": "Ta5Al2Sn", "space_group": "Fmmm", "property": "optical response and colour of a metal", "method": {"name": "r²SCAN", "program": "dft", "known_error": "In our tests on 21 metals, its reflectance near 633 nm missed the measured one by 4 percentage points in the median, but by 19 to 28 in copper, TiN and AuAl₂, and in an earlier test by 38 in VN."}, "notes": ["The spectrum is that of independent particles, without local fields or spin–orbit coupling. The free electrons' damping isn't calculated, but taken as 0.1 eV. The transitions between bands are smeared by 0.1 eV, and their lifetimes, which would smooth peaks and dips, are left out.", "A reflectance is a flat surface's at normal incidence, and the colour is that of its mirror reflection in daylight. They and ε are means over polarisations. The film is free-standing and has that mean ε, and the sunlight is AM1.5G. The sphere is far smaller than the wavelength, and a value for a range is a mean over photon energy.", "The lowest plasmon is taken as the first energy at which ε₁ rises through zero with an ε₂ under 2, or under 5 if that zero is sharp. The strongest peak of energy loss can lie far higher. Over 8 eV ε₁ often grazes zero, so the plasmon can be many eV wide, and another zero could have counted. Its energy hasn't been tested against measurement.", "The remaining notes are on the crystal's structure and ground state.", "r²SCAN puts grey tin, the reference for Sn, about 0.1 eV per atom too far below white tin, the metal (against the real difference in Mehl et al., arXiv:2010.07168). So a metal's formation energy can be about 0.1 eV too high for each Sn atom, as our fit to measured intermetallics also finds, with a wide scatter. That changes its energy above the hull only where elemental Sn is a competing phase."], "values": {"unscreened_plasma_energy_of_free_electrons_eV": 2.89, "least_unscreened_plasma_energy_over_polarisations_eV": 2.45, "polarisation_of_plasmon_and_onset": "along a", "lowest_plasmon_eV": 19.84, "interband_onset_eV": null, "reflectance_percent": {"450 nm": 50, "550 nm": 51, "633 nm": 53, "650 nm": 53}, "permittivity_at_633_nm": {"ε1": 4.8, "ε2": 23}, "interband_ε2": {"0.5 eV": 67, "0.75 eV": 33, "1 eV": 29, "1.25 eV": 29, "1.5 eV": 25, "2 eV": 22, "3 eV": 18, "5 eV": 10}, "colour_CIELAB": {"L*": 77, "a*": 1, "b*": 1, "C*": 2}, "sunlight_absorbed_by_an_opaque_piece_percent": 45, "daylight_through_a_10_nm_film_percent": 21, "width_of_hyperbolic_range_eV": 0.0, "absorption_of_a_small_sphere_in_water_um2_per_um3": {"400 to 700 nm": 12, "700 to 1350 nm": 4.8}, "mean_interband_ε2_from_800_to_2500_nm": 33}, "structure": {"cell": {"a": 5.16, "b": 14.671, "c": 14.862}, "sites": [["Ta", "8g", 0.2445, 0, 0], ["Ta", "16m", 0, 0.1052, 0.1704], ["Ta", "16m", 0, 0.1814, 0.3991], ["Al", "8f", 0.25, 0.25, 0.25], ["Al", "8h", 0, 0.165, 0], ["Sn", "8i", 0, 0, 0.3305]], "relaxed_in": "r²SCAN", "starting_structure": "a calculated one, made by putting other elements into a structure from the Materials Project or the Crystallography Open Database and relaxing it with the learned potential PET-OMat"}, "ground_state": {"method": "r²SCAN", "program": "dft", "energy_above_hull_meV_per_atom": 31, "magnetic_order": "none"}, "notes_on_the_results": {"notes": ["The free electrons' plasma energy is 2.89 eV (3.5 along a, 2.6 along b and 2.5 along c). The plasmon is given for light polarised along a, where the crystal conducts best. That polarisation's ε₁ first rises through zero at 0.98 eV, but with an ε₂ of 32 that is too damped to count as a plasmon. The lowest zero that is sharp, or has little loss, is the plasmon at 19.84 eV.", "For light polarised along a, the ε₂ of the transitions between bands is already over 1 at 0.3 eV, the lowest energy that is looked at, so no onset is given. A clear window, in which it stays under 1 just above the plasmon, is looked for only where the plasmon lies under 5 eV.", "The absorption of a small sphere of it in water has no strong, clear peak between 0.5 and 5 eV, but rises to 48 μm² per μm³ by 5 eV. The sphere's plasmon needs ε₁ near −3.5 and a small ε₂.", "From 3.03 eV to 5.17 eV, ε₁ is negative for one polarisation and positive for another, and that is the widest of several such stretches. But to count as hyperbolic it has to be larger in size than ε₂ in both, and no such range is 0.05 eV wide. Within that stretch it comes nearest at 3.87 eV, where ε is −2.2 + 15i along a, 0.99 + 12i along b and 1.9 + 13i along c."]}, "run_times": {"this_property": ["r²SCAN single point with independent-particle optics (16 atoms, 225 k-points, 220 bands, k·p interpolation between the k-points): 51 s on 16 vCPUs (AMD EPYC)."]}}